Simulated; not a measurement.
{"formula": "TbScSb", "space_group": "P4/nmm", "property": "magnetic moments under pressure", "method": {"name": "r²SCAN+rVV10, from cells of slightly less and more volume with the shape and atoms relaxed, at 0 K", "program": "our DFT code", "known_error": "In our tests of r²SCAN on three strongly magnetic metals, the net moment's fall with pressure was within 12% of the measured one in two of them, but three times too small in YFe₂, and in 29 crystals whose d ln m/d ln V was 1 or more, another meta-GGA found no magnetic order in half, and typically differed by a factor of two in the rest; none of those tests used our PAW files with 4f in the core."}, "notes": ["The values leave out spin–orbit coupling.", "The remaining notes are on the crystal's structure and ground state.", "Tb is calculated as trivalent, with its 4f electrons held in the core, so their moment and levels are left out. Its PAW file is pslibrary's, regenerated with an added f projector that was set by agreement with VASP."], "caution": "The crystal's structure or ground state is in some doubt; see the notes after the results.", "values": {"log_moment_slope_with_log_volume": 2.14, "hydrostatic_bulk_modulus_GPa": 76.5}, "structure": {"origin_choice": 2, "cell": {"a": 4.323, "c": 8.167}, "sites": [["Tb", "2c", 0.25, 0.25, 0.3502], ["Sc", "2a", 0.75, 0.25, 0], ["Sb", "2c", 0.25, 0.25, 0.736]], "relaxed_in": "r²SCAN+rVV10", "starting_structure": "a calculated one from the Materials Project"}, "ground_state": {"method": "r²SCAN+rVV10", "program": "our DFT code", "energy_above_hull_meV_per_atom": 0, "magnetic_order_without_4f_moments": "ferromagnetic", "kind_of_order_is_decided_in_this_method": false}, "notes_on_the_results": {"notes": ["With 2% less and more volume (steps of 0.02 in ln V), and the shape and atoms relaxed, in the same magnetic order, the pressure changes by +1.59 and −1.46 GPa, which is a bulk modulus of 76.5 GPa. Each 1% of volume changes a by 0.35% and c by 0.31%.", "The integral of the spin density's size, which is 0.14 μB per atom, changes by −4.19% when squeezed and by +4.38% when stretched, so d ln m/d ln V is 2.14. The net moment changes by −0.009 and +0.009 μB per formula unit.", "The remaining notes are on the crystal's structure and ground state.", "Learned potentials relaxed some other structures of this formula and put them higher, and DFT didn't calculate them, so one may still be lower.", "The magnetic order is undecided, since the lowest states are too close to rank with confidence. DFT often gives a metal weak moments, outside its 4f shells, that the real one lacks, so this one's may not be real."]}, "run_times": {"this_property": ["Our DFT code, r²SCAN+rVV10 relaxation in a fixed cell, 5 runs (6 atoms, 576 k-points, spin-polarised): from 14 s to 54 s (both of those: 2 steps) on 16 vCPUs, summing to 2.5 min."]}}